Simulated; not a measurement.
{"formula": "Y2Cu4Ga3Sn", "space_group": "P-4m2", "property": "Mössbauer parameters", "of": {"nucleus": "119Sn"}, "method": {"name": "r²SCAN", "program": "dft", "known_error": "In our tests its isomer shifts missed 27 measured ones by 0.12 mm/s on average, and its splittings were typically a quarter off, and too large for tin(II)."}, "notes": ["The parameters are for atoms at rest. Velocities are for the γ ray of 23.87 keV. The splitting has the sign of eQVzz, for the excited level's tabulated quadrupole moment Q of −132 mb (Stone, IAEA, INDC(NDS)-0833, 2021).", "The isomer shift is against CaSnO₃ or SnO₂, from the density at the nucleus by a straight line that is fitted to the measured shifts of 27 sites. How well it ranks similar crystals hasn't been tested.", "Spin–orbit coupling is left out, which can move the gradients at and beside Sn. In our tests it moved some heavy elements' by next to nothing, and Bi's in Bi₂Se₃ by over half."], "structure": {"cell": {"a": 4.152, "c": 10.205}, "sites": [["Y", "2g", 0, 0.5, 0.2343], ["Cu", "1a", 0, 0, 0], ["Cu", "1b", 0.5, 0.5, 0], ["Cu", "2g", 0, 0.5, 0.6466], ["Ga", "1c", 0.5, 0.5, 0.5], ["Ga", "2g", 0, 0.5, 0.8771], ["Sn", "1d", 0, 0, 0.5]], "relaxed_in": "r²SCAN", "starting_structure": "a calculated one from the Alexandria database"}, "values": {"sites": {"Sn": {"isomer_shift_mm_per_s": 1.66, "quadrupole_splitting_mm_per_s": 0.96, "Vzz_1e21_V_per_m2": -11.6, "asymmetry": 0, "Vzz_axis": "along c"}}}, "ground_state": {"method": "r²SCAN", "program": "dft", "energy_above_hull_meV_per_atom": 44, "magnetic_order": "none"}, "notes_on_the_results": {"notes": ["By Löwdin's projections, Sn's valence shell holds 1.31 s and 3.02 p electrons, of which the p orbital along the axis of Vzz holds 1.16 electrons, and the two across it 0.93 each on average. These counts move charge from anions to cations, so they compare only between sites with like neighbours, and to about 0.03 electron. In our tests such counts followed large changes of a gradient, but not always those of about 10%. In a few test crystals an s electron was worth about +3.6 mm/s of shift, and a p electron −0.4."]}, "run_times": {"this_property": ["r²SCAN single point with electric field gradients (10 atoms, 2,250 k-points): 29 s on 16 vCPUs (AMD EPYC).", "r²SCAN single point with electric field gradients (10 atoms, 1,024 k-points): 53 s on 4 vCPUs (AMD EPYC).", "r²SCAN single point (10 atoms, 486 k-points): 45 s on 4 vCPUs (AMD EPYC).", "Together these used 14 vCPU-minutes."]}}